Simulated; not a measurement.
{"formula": "LaGa6", "space_group": "P4/nbm", "property": "Bader charges", "method": {"name": "r²SCAN, with Bader's analysis of the density", "program": "our DFT code", "known_error": "In our tests on over 100 crystals, our DFT code's and VASP's mean charges of an element differed by 0.01 e in the median, and by about 0.3 e at most, in perchlorates, where our DFT code's match a calculation with all the electrons."}, "notes": ["Sites are numbered by element in the order of the structure's list, and are given only where an element's atoms differ by 0.05 e or more.", "A Bader charge is not an oxidation state: in a salt it's usually smaller, and in an alloy it also counts how the atoms share the space.", "Our own script averages the atoms' charges, and gives any maximum of the density on a bond between two like atoms of a non-metal or metalloid to those atoms.", "Electrons between the atoms, as in an electride, count as an atom's unless the density has a maximum there.", "The remaining notes are on the crystal's structure and ground state.", "A real form can lie above another if it is made at high pressure or temperature. DFT can also misrank two forms, as r²SCAN puts rutile above anatase, and hcp Co above bcc."], "values": {"mean_charges_e": {"La": 1.36, "Ga": -0.23}, "charges_of_unlike_sites_e": {"Ga1": -0.48, "Ga2": -0.1}, "mean_basin_volumes_Å3": {"La": 23.0, "Ga": 19.9}}, "structure": {"origin_choice": 2, "cell": {"a": 6.084, "c": 7.687}, "sites": [["La", "2c", 0.75, 0.25, 0], ["Ga", "4g", 0.25, 0.25, 0.161], ["Ga", "8m", 0.0186, 0.9814, 0.3422]], "relaxed_in": "r²SCAN", "starting_structure": "a calculated one from the Materials Project"}, "ground_state": {"method": "r²SCAN", "program": "our DFT code", "energy_above_hull_meV_per_atom": 15, "magnetic_order": "none"}, "notes_on_the_results": {"notes": ["The remaining notes are on the crystal's structure and ground state.", "The crystal lies 15 meV per atom above another structure of this formula, one from our own calculations in space group C2/m."]}, "run_times": {"this_property": ["Our DFT code, r²SCAN single point with Bader charges (14 atoms, 320 k-points): 30 s on 4 vCPUs (AMD EPYC)."]}}